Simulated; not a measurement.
{"formula": "HfRh2P2", "space_group": "P-3m1", "property": "optical response and colour of a metal", "method": {"name": "r²SCAN", "program": "dft", "known_error": "In our tests on 21 metals, its reflectance near 633 nm missed the measured one by 4 percentage points in the median, but by 19 to 28 in copper, TiN and AuAl₂, and in an earlier test by 38 in VN."}, "notes": ["The spectrum is that of independent particles, without local fields or spin–orbit coupling. The free electrons' damping isn't calculated, but taken as 0.1 eV. The transitions between bands are smeared by 0.1 eV, and their lifetimes, which would smooth peaks and dips, are left out.", "A reflectance is a flat surface's at normal incidence, and the colour is that of its mirror reflection in daylight. They and ε are means over polarisations. The film is free-standing and has that mean ε, and the sunlight is AM1.5G. The sphere is far smaller than the wavelength, and a value for a range is a mean over photon energy. The dip is the lowest clear local minimum from 390 to 750 nm, and its place is only rough.", "The lowest plasmon is taken as the first energy at which ε₁ rises through zero with an ε₂ under 2, or under 5 if that zero is sharp. The strongest peak of energy loss can lie far higher. Over 8 eV ε₁ often grazes zero, so the plasmon can be many eV wide, and another zero could have counted. Its energy hasn't been tested against measurement."], "values": {"unscreened_plasma_energy_of_free_electrons_eV": 4.77, "least_unscreened_plasma_energy_over_polarisations_eV": 4.63, "polarisation_of_plasmon_and_onset": "none, as they are those of the mean ε", "lowest_plasmon_eV": 20.76, "interband_onset_eV": null, "reflectance_percent": {"450 nm": 48, "550 nm": 44, "633 nm": 46, "650 nm": 47}, "permittivity_at_633_nm": {"ε1": 0.82, "ε2": 13}, "dip_in_reflectance": {"wavelength_nm": 570, "reflectance_percent": 43}, "interband_ε2": {"0.5 eV": 56, "0.75 eV": 29, "1 eV": 22, "1.25 eV": 18, "1.5 eV": 21, "2 eV": 13, "3 eV": 14, "5 eV": 11}, "colour_CIELAB": {"L*": 72, "a*": 2, "b*": -4, "C*": 4}, "sunlight_absorbed_by_an_opaque_piece_percent": 46, "daylight_through_a_10_nm_film_percent": 32, "width_of_hyperbolic_range_eV": 0.0, "absorption_of_a_small_sphere_in_water_um2_per_um3": {"400 to 700 nm": 14, "700 to 1350 nm": 7.2}, "mean_interband_ε2_from_800_to_2500_nm": 26}, "structure": {"cell": {"a": 3.85, "c": 6.046}, "sites": [["Hf", "1a", 0, 0, 0], ["Rh", "2d", "1/3", "2/3", 0.3523], ["P", "2d", "1/3", "2/3", 0.7484]], "relaxed_in": "r²SCAN", "starting_structure": "a calculated one from the Alexandria database"}, "ground_state": {"method": "r²SCAN", "program": "dft", "energy_above_hull_meV_per_atom": 50, "magnetic_order": "none"}, "notes_on_the_results": {"notes": ["The free electrons' plasma energy is 4.77 eV (4.6 across c and 5.0 along c). The mean ε₁ first rises through zero at 1.34 eV, but with an ε₂ of 20 that is too damped to count as a plasmon. The lowest zero that is sharp, or has little loss, is the plasmon at 20.76 eV.", "Up to 8 eV, the mean ε₂ of the transitions between bands has local peaks of 16 at 2.7 eV and 11 at 5.1 eV. It is already over 1 at 0.3 eV, the lowest energy that is looked at, so no onset is given. A clear window, in which it stays under 1 just above the plasmon, is looked for only where the plasmon lies under 5 eV.", "At 633 nm, by axis, ε is −1.6 + 16i across c and 5.7 + 8.9i along c. Depending on the polarisation, it reflects 52% across c and 34% along c, a contrast of 18 points.", "Between 0.5 and 5 eV, a small sphere of it in water absorbs with its most prominent peak at 4.34 eV, where its cross-section for each volume is 44 μm² per μm³ and ε is 0.55 + 8.0i for the polarisation that absorbs most. The sphere's plasmon needs ε₁ near −3.5 and a small ε₂.", "From 5.79 eV to 6.62 eV, ε₁ is negative for one polarisation and positive for another, and that is the widest of several such stretches. But to count as hyperbolic it has to be larger in size than ε₂ in both, and no such range is 0.05 eV wide. Within that stretch it comes nearest at 6.36 eV, where ε is 0.81 + 7.5i across c and −0.64 + 5.8i along c."]}, "run_times": {"this_property": ["r²SCAN single point with independent-particle optics (5 atoms, 847 k-points, 76 bands, k·p interpolation between the k-points): 40 s on 4 vCPUs (AMD EPYC)."]}}